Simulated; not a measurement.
{"title": "B(CH₃)₃(g) → B(CH₃)₂* + CH₃*, at two bonded surface atoms (bare C and bare C) on otherwise H-covered diamond(110)", "sort": "dissociative adsorption", "process": "epitaxy on diamond from the vapour, or its doping, pretreatment or contamination", "equation": "B(CH₃)₃(g) → B(CH₃)₂* + CH₃*", "surface": "H-covered diamond(110): unreconstructed. Each dangling bond bears H, except at the reacting site. The site is two bonded surface atoms (C and C), which are bare. What it costs to uncover a site isn't counted. In the equation, * marks a group on the surface.", "molecules": ["trimethylborane"], "series": [{"series": "dissociative adsorption, as the crystal changes (reaction: B(CH₃)₃(g) → B(CH₃)₂* + CH₃*; face: (110); cover of the other sites: H; site: two bonded surface atoms)", "what_changes": "the crystal", "here": "diamond, at two bonded surface atoms (bare C and bare C)"}, {"series": "dissociative adsorption, as the face changes (reaction: B(CH₃)₃(g) → B(CH₃)₂* + CH₃*; crystal: diamond; cover of the other sites: H)", "what_changes": "the face", "here": "(110), at two bonded surface atoms (bare C and bare C)"}, {"series": "dissociative adsorption, as the reaction changes (crystal: diamond; face: (110); cover of the other sites: H; at two bonded surface atoms (bare C and bare C))", "what_changes": "the reaction", "here": "B(CH₃)₃(g) → B(CH₃)₂* + CH₃*"}], "method": {"slab": "The slab has 4 atomic layers, and was built at the bulk's r²SCAN+rVV10 lattice constants. Its lowest layer is held, as is the underside's ending of H. The top's reconstruction and cover were chosen, and weren't tested against others. For this record DFT relaxed all but the 48 held atoms of the slab's 142 (C₉₆H₄₆), in a periodic cell of 10.06 by 10.67 Å at 90° (1.07 nm²) that is 22.5 Å high.", "dft": "Plane-wave PAW DFT in our DFT code, with a cutoff of 510 eV (around which the plane waves fade out), a 2×2 mesh of k-points shifted from Γ by 0.5 and 0.5 of a step, Gaussian smearing of 0.02 eV and a dipole correction. Each gas is one molecule in a box, at the same cutoff. Structures were converged on r²SCAN+rVV10's own forces, to 0.03 eV/Å unless a doubt says otherwise, by our optimiser, in which a learned potential only chooses the next point. Each energy is then a single point with a search for lower electronic states, magnetic ones included. The values in HSE06-D3(BJ), rev-vdW-DF2, RPBE and ωB97M-V are such single points on r²SCAN+rVV10's structures, and not those methods' own minima or saddles. RPBE has no dispersion term, so can put a state that dispersion binds, as it does a large adsorbed molecule, far too high.", "search": "Paths were searched with the potential PET-MAD (PET-MAD-S 1.6, learned from r²SCAN without spin), with D3(BJ) added. From 2 choices of reacting atoms it relaxed 96 poses with the bonds half made, tried to climb from 2 of them to saddles, and drove the bonds from 10 other starts, and found 12 paths, repeats included. One of the lowest paths was then tried in DFT. Each saddle has a negative curvature in DFT, and was followed down on both sides. A lower path, or another reaction altogether, may exist. Any barrier between the gas and the path's start wasn't searched for in DFT.", "zero_point_terms": "They are harmonic, from the vibrations of 13 atoms at and around the reacting bonds, with all the others held. Each is for r²SCAN+rVV10's own states, and needn't suit a method whose value is between others. None is given for a value whose free molecule isn't wholly among those atoms."}, "known_errors": ["This sort of step missed our check against measurements. Against 3 measured activation energies of hydrides' and HCl's sticking on Si(001) and Ge(001), with zero-point terms added and the lowest of our mechanisms for each, r²SCAN+rVV10 was off by 0.33 eV on average (98% of their mean size), and too low in each. On the same structures the error was 0.26 eV (77%) in HSE06-D3(BJ), 0.21 eV (62%) in rev-vdW-DF2, 0.19 eV (57%) in RPBE. An apparent activation energy of sticking is only a rough measure of the saddle's energy from the gas.", "In 94 random steps of this kind, a second search with two to four times the tries found a path more than 0.1 eV lower, or one with no barrier, in 6, where barriers averaged 1.0 eV. Six slower ones hadn't ended, and neither search can find a mechanism that wasn't among its routes.", "On our structures, mostly of non-metals, VASP's single points repeated 133 of r²SCAN+rVV10's barriers to 0.008 eV on average (1% of their mean size), and 159 reaction energies to 0.012 eV (1%). A finer k-mesh moved such values by under 0.01 eV on average (under 1%), and by 0.17 eV at most.", "Energies are electronic ones, extrapolated to no smearing, with no zero-point, thermal or entropy terms and no spin–orbit coupling. They hold for this slab and coverage, and the slab's size wasn't varied for this case."], "doubts": ["Some of these results are doubtful; see the notes after them."], "reacting_bonds": {"site_and_mechanism": "B(CH₃)₂ goes to a surface C atom and CH₃ to the other", "bonds_to_form": ["B143–C6", "C144–C11"], "bonds_to_break": ["B143–C144"]}, "outcome": "One saddle was found on the path.", "values": [{"quantity": "barrier", "definition": "The energy of the saddle less that of the path's start.", "eV": {"r²SCAN+rVV10": 1.29, "HSE06-D3(BJ)": 1.24, "rev-vdW-DF2": 1.21, "RPBE": 1.94, "ωB97M-V": 1.14}, "agreement": "The slab's 4 methods with dispersion span 0.15 eV, or 12% of r²SCAN+rVV10's value.", "zero_point_term_to_add_eV": {"r²SCAN+rVV10": -0.02}}, {"quantity": "saddle's energy from the gas", "definition": "The energy of the saddle less that of the reactants apart. It's negative where the saddle lies below the gas's level.", "eV": {"r²SCAN+rVV10": 0.86, "HSE06-D3(BJ)": 0.8, "rev-vdW-DF2": 0.79, "RPBE": 2.22, "ωB97M-V": 0.61}, "agreement": "The slab's 4 methods with dispersion agree on the sign, and span 0.25 eV, or 29% of r²SCAN+rVV10's value. RPBE, without dispersion, has the same sign as r²SCAN+rVV10."}, {"quantity": "reverse barrier", "definition": "The energy of the saddle less that of the path's end.", "eV": {"r²SCAN+rVV10": 1.55, "HSE06-D3(BJ)": 1.7, "rev-vdW-DF2": 1.44, "RPBE": 1.3, "ωB97M-V": 1.79}, "agreement": "The slab's 4 methods with dispersion span 0.35 eV, or 23% of r²SCAN+rVV10's value.", "zero_point_term_to_add_eV": {"r²SCAN+rVV10": -0.12}}, {"quantity": "largest rise", "definition": "Each method's own largest rise from one state to a later one, between the reactants and the products, among the states that it calculated. In r²SCAN+rVV10 it's from the path's start to the saddle.", "eV": {"r²SCAN+rVV10": 1.29, "HSE06-D3(BJ)": 1.24, "rev-vdW-DF2": 1.21, "RPBE": 2.22, "ωB97M-V": 1.14}, "agreement": "The slab's 4 methods with dispersion span 0.15 eV, or 12% of r²SCAN+rVV10's value.", "zero_point_term_to_add_eV": {"r²SCAN+rVV10": -0.02}}, {"quantity": "adsorption energy", "definition": "The energy of the path's start less that of the reactants apart. It's negative where the gas binds, before it reacts. Only places near the reacting sites were searched.", "eV": {"r²SCAN+rVV10": -0.44, "HSE06-D3(BJ)": -0.43, "rev-vdW-DF2": -0.41, "RPBE": 0.28, "ωB97M-V": -0.53}, "agreement": "The slab's 4 methods with dispersion agree on the sign, and span 0.12 eV, or 27% of r²SCAN+rVV10's value. RPBE, without dispersion, has the opposite sign to r²SCAN+rVV10."}, {"quantity": "reaction energy", "definition": "The energy of the path's end less that of the reactants apart. It's negative where the step releases energy. The product is the minimum in which this path ends, and may not be the lowest.", "eV": {"r²SCAN+rVV10": -0.69, "HSE06-D3(BJ)": -0.9, "rev-vdW-DF2": -0.65, "RPBE": 0.92, "ωB97M-V": -1.18}, "agreement": "The slab's 4 methods with dispersion agree on the sign, and span 0.53 eV, or 77% of r²SCAN+rVV10's value. RPBE, without dispersion, has the opposite sign to r²SCAN+rVV10."}], "rate_constants": {"about": "log₁₀ of rates in s⁻¹ over one saddle at one site, by harmonic transition-state theory. Each takes its method's energies, and r²SCAN+rVV10's quantum vibrations of the atoms that the zero-point terms cover, with those under 50 cm⁻¹ raised to that. The spread is that of the methods with dispersion. It isn't the whole error, since tunnelling, other paths, anharmonic motion and the other atoms' entropy are left out. None is given where a barrier is too low for the theory, or from a molecule that the method binds by under 3kT. They haven't been checked against measurements, and aren't rates of growth or etching.", "tables": [{"of": "From the path's start over the saddle. The molecule can desorb instead, so this doesn't rank gases by how readily they react.", "rates": [{"celsius": 700, "log10_per_second": {"r²SCAN+rVV10": 5.6, "HSE06-D3(BJ)": 5.9, "rev-vdW-DF2": 6.1, "RPBE": null, "ωB97M-V": 6.4}, "spread_in_decades": 0.8}, {"celsius": 900, "log10_per_second": {"r²SCAN+rVV10": 6.8, "HSE06-D3(BJ)": 7.0, "rev-vdW-DF2": 7.2, "RPBE": null, "ωB97M-V": 7.4}, "spread_in_decades": 0.6}, {"celsius": 1100, "log10_per_second": {"r²SCAN+rVV10": 7.6, "HSE06-D3(BJ)": 7.8, "rev-vdW-DF2": 7.9, "RPBE": null, "ωB97M-V": 8.1}, "spread_in_decades": 0.5}]}, {"of": "Backwards from the path's end over the saddle.", "rates": [{"celsius": 700, "log10_per_second": {"r²SCAN+rVV10": 6.2, "HSE06-D3(BJ)": 5.4, "rev-vdW-DF2": 6.8, "RPBE": 7.5, "ωB97M-V": 4.9}, "spread_in_decades": 1.9}, {"celsius": 900, "log10_per_second": {"r²SCAN+rVV10": 7.6, "HSE06-D3(BJ)": 6.9, "rev-vdW-DF2": 8.0, "RPBE": 8.6, "ωB97M-V": 6.5}, "spread_in_decades": 1.5}, {"celsius": 1100, "log10_per_second": {"r²SCAN+rVV10": 8.5, "HSE06-D3(BJ)": 7.9, "rev-vdW-DF2": 8.9, "RPBE": 9.4, "ωB97M-V": 7.6}, "spread_in_decades": 1.3}]}]}, "notes": ["Where two minima follow each other on the path, the saddle between them wasn't located. They can differ in conformation or in bonding."], "states": {"about": "All of these are r²SCAN+rVV10's, unless a key names another method. An atom's number is its place in the cell, and a bonded neighbour is any atom within about 1.3 times the sum of the covalent radii, which at a saddle can be a mere contact. Energies count from the surface before the step, with any arriving gas far away. An imaginary wavenumber is from DFT's curvature along a direction that the optimiser's model gave, so its size is a lower limit. Stiff vibrations are the harmonic ones above 1300 cm⁻¹, of the atoms around the reacting bonds alone. Atoms' moments are Hirshfeld's. A slab's gap and edges are those of the whole thin slab at its k-points, surface states and underside included, so they aren't the material's own. Those points omit Γ, so they can overstate even the slab's gap, and serve only to compare states. Where a molecule has no bound empty level, its LUMO is a state of its box. The dipole is the whole cell's, and is positive where its positive end is on top.", "in_order": [{"state": "the surface before the step", "is": "a minimum", "stiff_vibrations_per_cm": [1368], "bonded_neighbours_Å": {"C6": "C11 1.41, C10 1.49, C30 1.51", "C11": "C6 1.41, C7 1.49, C35 1.51"}, "bader_charges_e": {"C6": -0.09, "C11": -0.09}, "moments_muB": {"cell": 0.0, "C6": -0.39, "C11": 0.39}, "gap_eV": {"r²SCAN+rVV10": 2.41, "HSE06-D3(BJ)": 3.13}, "band_edges_from_the_vacuum_eV": {"r²SCAN+rVV10": {"highest_filled": -3.79, "lowest_empty": -1.38}, "HSE06-D3(BJ)": {"highest_filled": -4.22, "lowest_empty": -1.09}}, "dipole_e_Å": -0.17}, {"state": "the arriving gas", "is": "a molecule of BC₃H₉", "lengths_Å": {"B143–C144": 1.57}, "stiff_vibrations_per_cm": [1317, 1442, 1470, 2993, 3061, 3101], "bonded_neighbours_Å": {"B143": "C152 1.57, C148 1.57, C144 1.57", "C144": "H146 1.09, H147 1.09, H145 1.10, B143 1.57"}, "bader_charges_e": {"B143": 2.08, "C144": -0.67}, "homo_lumo_gap_eV": {"r²SCAN+rVV10": 6.68, "HSE06-D3(BJ)": 7.56}}, {"state": "the path's start", "is": "a minimum", "energy_eV": -0.44, "lengths_Å": {"B143–C6": 3.42, "C144–C11": 3.46, "B143–C144": 1.57}, "stiff_vibrations_per_cm": [1311, 1368, 1434, 1457, 2979, 3054, 3094], "bonded_neighbours_Å": {"C6": "C11 1.41, C10 1.49, C30 1.52", "C11": "C6 1.41, C7 1.49, C35 1.51", "B143": "C144 1.57, C152 1.57, C148 1.57", "C144": "H147 1.09, H146 1.09, H145 1.10, B143 1.57"}, "bader_charges_e": {"C6": -0.1, "C11": -0.08, "B143": 2.07, "C144": -0.67, "sum over the atoms from the gas": -0.02}, "moments_muB": {"cell": 0.0, "C11": 0.38, "C6": -0.37}, "gap_eV": {"r²SCAN+rVV10": 2.12, "HSE06-D3(BJ)": 2.87}, "dipole_e_Å": -0.17}, {"state": "intermediate 1", "is": "a minimum", "energy_eV": -0.02, "lengths_Å": {"B143–C6": 1.95, "C144–C11": 2.91, "B143–C144": 1.64}}, {"state": "the saddle", "is": "a saddle", "energy_eV": 0.86, "lengths_Å": {"B143–C6": 1.71, "C144–C11": 2.23, "B143–C144": 1.97}, "angles_deg": {"C144–B143–C6": 96, "B143–C144–C11": 68}, "imaginary_wavenumber_per_cm": 539, "stiff_vibrations_per_cm": [1304, 1421, 1486, 3037, 3129, 3223], "bonded_neighbours_Å": {"C6": "C11 1.48, C10 1.54, C30 1.60, B143 1.71", "C11": "C6 1.48, C7 1.49, C35 1.53", "B143": "C148 1.63, C152 1.63, C6 1.71, C144 1.97", "C144": "H147 1.08, H146 1.09, H145 1.09, B143 1.97"}, "bader_charges_e": {"C6": -0.47, "C11": -0.01, "B143": 1.87, "C144": -0.35, "sum over the atoms from the gas": 0.2}, "gap_eV": {"r²SCAN+rVV10": 2.08, "HSE06-D3(BJ)": 2.96}, "dipole_e_Å": -0.39}, {"state": "the path's end", "is": "a minimum", "energy_eV": -0.69, "lengths_Å": {"B143–C6": 1.7, "C144–C11": 1.58, "B143–C144": 2.5}, "stiff_vibrations_per_cm": [1419, 1476, 1559, 2999, 3079, 3193], "bonded_neighbours_Å": {"C6": "C10 1.54, C11 1.56, C30 1.59, B143 1.70", "C11": "C7 1.53, C6 1.56, C144 1.58, C35 1.60", "B143": "C148 1.61, C152 1.62, C6 1.70", "C144": "H147 1.08, H146 1.09, H145 1.10, C11 1.58"}, "bader_charges_e": {"C6": -0.54, "C11": 0.02, "B143": 1.87, "C144": 0.0, "sum over the atoms from the gas": 0.48}, "gap_eV": {"r²SCAN+rVV10": 3.22, "HSE06-D3(BJ)": 3.85}, "dipole_e_Å": -0.05}]}, "structures": {"about": "Positions in Å of the reacting groups and the atoms that hold them, with the vacuum along +z. The slab is periodic in its plane, so two bonded atoms may be printed a cell apart. The minima and saddles are r²SCAN+rVV10's.", "the path's start": "C6 3.79 2.76 10.53; C7 6.28 2.68 10.60; C10 2.53 3.54 10.60; C11 5.01 3.46 10.52; C30 3.78 1.74 9.40; C35 5.03 4.48 9.40; B143 4.05 2.50 13.93; C144 4.84 3.86 13.95; H145 5.04 4.09 15.01; H146 5.82 3.81 13.46; H147 4.28 4.71 13.55; C148 4.83 1.14 14.08; H149 4.94 0.98 15.16; H150 4.30 0.27 13.69; H151 5.85 1.15 13.68; C152 2.48 2.50 14.06; H153 1.99 3.35 13.59; H154 2.00 1.57 13.74; H155 2.27 2.59 15.14", "the saddle": "C6 3.77 2.68 10.73; C7 6.29 2.69 10.62; C10 2.52 3.55 10.60; C11 5.02 3.46 10.58; C30 3.77 1.76 9.42; C35 5.03 4.47 9.44; B143 3.93 2.46 12.43; C144 5.08 4.04 12.73; H145 4.51 3.98 13.66; H146 6.10 3.74 12.94; H147 5.03 5.09 12.48; C148 4.82 1.41 13.31; H149 4.84 1.79 14.33; H150 4.31 0.44 13.36; H151 5.86 1.21 13.05; C152 2.61 2.69 13.36; H153 1.90 3.48 13.11; H154 2.03 1.75 13.41; H155 2.92 2.87 14.39", "the path's end": "C6 3.74 2.64 10.75; C7 6.30 2.67 10.62; C10 2.50 3.54 10.61; C11 5.03 3.52 10.75; C30 3.77 1.77 9.43; C35 5.03 4.45 9.45; B143 3.61 2.07 12.35; C144 5.07 4.10 12.23; H145 4.11 3.94 12.73; H146 5.82 3.55 12.80; H147 5.25 5.14 12.40; C148 4.62 1.26 13.30; H149 4.59 1.69 14.30; H150 4.24 0.24 13.41; H151 5.68 1.16 13.03; C152 2.38 2.45 13.33; H153 1.63 3.17 13.00; H154 1.85 1.54 13.60; H155 2.79 2.82 14.27"}, "notes_on_the_results": {"doubts": ["Intermediate 1 lies 0.42 eV above the path's start. No path up to it was converged, so a higher saddle may lie there."]}, "run_times": ["relaxations with the learned potential PET-MAD and D3(BJ) (142 atoms): 33 s on 8 vCPUs (Intel Xeon).", "search for the step's paths with the learned potential PET-MAD and D3(BJ) (155 atoms): 1,543 s on 16 vCPUs (AMD EPYC).", "r²SCAN+rVV10 relaxation in our DFT code, with the learned potential PET-MAD choosing the steps, 4 runs (142 to 155 atoms): 45 to 449 s each on 16 vCPUs (AMD EPYC, Intel Xeon).", "r²SCAN+rVV10 single point in our DFT code, with a search for lower electronic states, 8 runs (142 to 155 atoms): 124 to 449 s each on 16 vCPUs (AMD EPYC, AMD EPYC 9755, Intel Xeon, Intel Xeon 6975P-C).", "r²SCAN+rVV10 relaxation of a molecule in our DFT code, with the learned potential PET-MAD choosing the steps (13 atoms): 23 s on 8 vCPUs (AMD EPYC).", "r²SCAN+rVV10 single point of a molecule in our DFT code, with a search for lower electronic states (13 atoms): 23 s on 8 vCPUs (AMD EPYC).", "r²SCAN+rVV10 search for saddles and their ends in our DFT code, with the learned potential PET-MAD choosing the steps (155 atoms): 1,172 s on 16 vCPUs (AMD EPYC).", "rev-vdW-DF2 single point of a molecule in our DFT code, with a search for lower electronic states (13 atoms): 14 s on 8 vCPUs (AMD EPYC).", "RPBE single point of a molecule in our DFT code, with a search for lower electronic states (13 atoms): 8 s on 8 vCPUs (AMD EPYC).", "HSE06-D3(BJ) single point of a molecule in our DFT code, with a search for lower electronic states (13 atoms): 18 s on 8 vCPUs (AMD EPYC).", "ωB97M-V single point of a molecule in our DFT code, with a search for lower electronic states (13 atoms): 80 s on 8 vCPUs (AMD EPYC).", "rev-vdW-DF2 single point in our DFT code, with a search for lower electronic states (142 atoms): 158 s on 16 vCPUs (Intel Xeon 6975P-C).", "RPBE single point in our DFT code, with a search for lower electronic states (142 atoms): 189 s on 16 vCPUs (Intel Xeon 6975P-C).", "HSE06-D3(BJ) single point in our DFT code, with a search for lower electronic states (142 atoms): 18 s on one H100.", "ωB97M-V single point in our DFT code, with a search for lower electronic states (142 atoms): 57 s on one H100.", "rev-vdW-DF2 single points on 3 structures in our DFT code, with a search for lower electronic states (155 atoms): 306 s on 16 vCPUs (AMD EPYC 9755).", "RPBE single points on 3 structures in our DFT code, with a search for lower electronic states (155 atoms): 295 s on 16 vCPUs (Intel Xeon 6975P-C).", "HSE06-D3(BJ) single points on 3 structures in our DFT code, with a search for lower electronic states (155 atoms): 49 s on one H100.", "ωB97M-V single points on 3 structures in our DFT code, with a search for lower electronic states (155 atoms): 136 s on one H100.", "r²SCAN+rVV10 force constants by finite differences in our DFT code, 4 runs (142 to 155 atoms): 1,005 to 2,646 s each on 16 vCPUs (AMD EPYC 9755, Intel Xeon 6975P-C, Intel Xeon Platinum 8488C).", "r²SCAN+rVV10 force constants by finite differences in our DFT code (13 atoms): 209 s on 8 vCPUs (AMD EPYC)."]}